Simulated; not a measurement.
{"formula": "EuPtAl2Ge", "space_group": "I4mm", "property": "electric field gradients and quadrupole couplings", "method": {"name": "r²SCAN", "program": "dft", "known_error": "These runs use the DFT code's usual PAW data, as the ground state did."}, "notes": ["The gradients are for atoms at rest. Vzz is the tensor's principal value of largest size. A coupling is the size of eQVzz/h, for the isotope's tabulated quadrupole moment Q (Stone, IAEA, INDC(NDS)-0833, 2021).", "Spin–orbit coupling is left out, which can move the gradients at and beside Eu and Pt. In our tests it moved some heavy elements' by next to nothing, and Bi's in Bi₂Se₃ by over half.", "We haven't compared a gradient at Eu with measurement, so the known error doesn't cover it.", "We haven't compared a gradient at Pt with measurement, so the known error doesn't cover it.", "The gradients are those of the magnetic state, whose order, uneven filling of the orbitals or slight distortion can give a site a gradient or an asymmetry that the structure's symmetry forbids. Where it makes a site's atoms differ, the largest is given. An NQR line leaves out the hyperfine field of that order, which would split it.", "The remaining notes are on the crystal's structure and ground state.", "r²SCAN puts Eu's filled 4f levels too high, which narrows the gap of a compound of divalent Eu or closes it, and its volume can be 5% too small. It also binds trivalent Eu too weakly, by about 0.6 eV for each Eu atom beyond its usual error, in our test against measurement.", "r²SCAN can choose the wrong magnetic order in a metal."], "caution": "Some of these results are doubtful; see the notes after them.", "structure": {"cell": {"a": 4.219, "c": 10.979}, "sites": [["Eu", "2a", 0, 0, 0], ["Pt", "2a", 0, 0, 0.3573], ["Al", "4b", 0, 0.5, 0.2418], ["Ge", "2a", 0, 0, 0.5876]], "relaxed_in": "r²SCAN", "starting_structure": "a guess, made by putting other elements into another crystal's structure, and relaxing or resizing it with learned potentials"}, "values": {"sites": {"Eu": {"Vzz_1e21_V_per_m2": 7.02, "asymmetry": 0.01, "isotope": "151Eu", "quadrupole_coupling_size_MHz": 153, "highest_NQR_line_MHz": 46.0}, "Pt": {"Vzz_1e21_V_per_m2": -9.13, "asymmetry": 0.03, "Vzz_axis": "along c (towards a neighbouring Ge)"}, "Al": {"Vzz_1e21_V_per_m2": 2.92, "asymmetry": 0.46, "isotope": "27Al", "quadrupole_coupling_size_MHz": 10.3, "highest_NQR_line_MHz": 2.99}, "Ge": {"Vzz_1e21_V_per_m2": -0.54, "asymmetry": 0.21, "isotope": "73Ge", "quadrupole_coupling_size_MHz": 2.56, "highest_NQR_line_MHz": 0.425}}}, "ground_state": {"method": "r²SCAN", "program": "dft", "energy_above_hull_meV_per_atom": 0, "magnetic_order": "antiferromagnetic"}, "notes_on_the_results": {"notes": ["By Löwdin's projections in the DFT code, Pt's d orbitals hold 9.03 electrons, and dxy + dx²−y² − (dxz + dyz)/2 − dz² is +0.05, with z along the axis of Vzz. These counts move charge from anions to cations, so they compare only between sites with like neighbours, and to about 0.03 electron. A positive imbalance makes Vzz more positive, but uneven p orbitals, which aren't counted, often outweigh it.", "The gradient at Pt is what is left of large parts that cancel.", "At Eu, Al and Ge, a coarser mesh of k-points may change the gradient by up to a quarter, or by 0.04 × 10²¹ V/m² where it is small.", "The remaining notes are on the crystal's structure and ground state.", "Spin–orbit coupling takes the ground state's density of states at the Fermi level from 0.53 to 0.67 per eV per atom."]}, "run_times": {"this_property": ["r²SCAN single point with electric field gradients (10 atoms, 2,160 k-points, spin-polarised): 3.2 min on 16 vCPUs (Intel Xeon).", "r²SCAN single point with electric field gradients on a coarser k-mesh as a check (10 atoms, 972 k-points, spin-polarised): 1.9 min on 16 vCPUs (Intel Xeon).", "r²SCAN single point (10 atoms, 432 k-points, spin-polarised): 3.0 min on 16 vCPUs (Intel Xeon).", "Together these used 2.2 vCPU-hours."]}}